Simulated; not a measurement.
{"formula": "K2Na2NpS4", "space_group": "C2/m", "property": "orbital make-up of the electronic states", "method": {"name": "r²SCAN+rVV10, with Löwdin's projections of the states", "program": "our DFT code", "known_error": "In our tests on 61 crystals, our DFT code and VASP agreed within 0.05 eV on a centre and 1 point on a share nine times in ten, but another choice of orbitals often changes a share by 10 to 60% of itself, and typically moves a centre by 0.1 eV, or by 0.3 for an early metal's d and 0.7 for a metal's p."}, "notes": ["Our DFT code projects the states on free atoms' orbitals, made orthogonal by Löwdin's method, and our own script averages over energy, so counts and shares are approximate.", "A shell's centre is the mean energy of the middle 80% of its filled states, over all its element's atoms, and its marks are the means around their 10% and 90% points. Its count includes its share of the bonds, so a formally empty shell has one too.", "Energies are from the valence-band top, and states are counted down to −12 eV, or −17 for K 3p, Np 6d and S 3p. A shell may have gaps between its marks, so its centre is a mean and needn't be a level. Weight in a distant band can pull a mark far out, and the centre too.", "In reality the 5f states of Np are much changed by spin–orbit coupling and by correlation, which are left out, so their figures are only a rough guide.", "The shares of the highest filled and the lowest empty state are means over any states that are degenerate with them. Those within 0.3 eV can differ, since a flatter band nearby can outweigh that state.", "The rest of the states lies in shells that aren't named, such as most elements' outer s, or in no orbital, as between the atoms. Most metals' empty p shells aren't projected on, so their neighbours' counts and shares take in part of that weight.", "The d shell of Np is wide enough to take in part of the neighbours' states, so its weight in the filled states can be too high.", "The remaining notes are on the crystal's structure and ground state.", "A partly filled 5f shell has several states in r²SCAN, and a calculation can end in one that is up to 0.1 eV per atom above the lowest, with another gap and another ranking of the magnetic orders.", "The ground state's moments on neptunium are the spins alone, without the orbital moments that spin–orbit coupling brings. The real moments on neptunium, and their order, may be quite different, or they may vanish.", "r²SCAN puts the filled 5f levels of neptunium too high and the empty ones too low, so the real gap may be much wider than r²SCAN's.", "With spin–orbit coupling a gap in r²SCAN+rVV10 is usually too narrow, so it needn't be nearer the real one than the gap without.", "r²SCAN+rVV10 can choose the wrong magnetic order, or give one to a crystal that really has none."], "values": {"filled_shells": {"K 3p": {"electrons_per_atom": 6.0, "centre_eV": -13.25, "lower_mark_eV": -13.4, "upper_mark_eV": -13.1}, "Np 6d": {"electrons_per_atom": 2.3, "centre_eV": null, "lower_mark_eV": null, "upper_mark_eV": -1.5}, "Np 5f": {"electrons_per_atom": 3.9, "centre_eV": -0.63, "lower_mark_eV": -1.6, "upper_mark_eV": -0.1}, "S 3p": {"electrons_per_atom": 5.0, "centre_eV": -1.53, "lower_mark_eV": -2.6, "upper_mark_eV": -0.6}}, "shares_within_0.3_eV_of_the_valence_band_top_percent": {"Np 5f": 68, "S 3p": 30, "the rest": 2}, "shares_within_0.3_eV_of_the_conduction_band_bottom_percent": {"Np 5f": 81, "S 3p": 12, "Np 6d": 1, "the rest": 5}, "shares_of_the_highest_filled_state_percent": {"Np 5f": 59, "S 3p": 39, "the rest": 2}, "shares_of_the_lowest_empty_state_percent": {"Np 5f": 85, "S 3p": 7, "Np 6d": 4, "the rest": 4}}, "structure": {"cell": {"a": 14.66, "b": 4.217, "c": 10.437, "beta": 127.42}, "sites": [["K", "4i", 0.1769, 0, 0.7948], ["Na", "4i", 0.3518, 0, 0.6184], ["Np", "2a", 0, 0, 0], ["S", "4i", 0.2096, 0, 0.2855], ["S", "4i", 0.4333, 0, 0.101]], "relaxed_in": "r²SCAN+rVV10", "starting_structure": "a calculated one from the Alexandria database"}, "ground_state": {"method": "r²SCAN+rVV10", "program": "our DFT code", "energy_above_hull_meV_per_atom": 60, "magnetic_order": "antiferromagnetic"}, "notes_on_the_results": {"notes": ["Part of Np 6d lies far down, among the s bands, which pull its lower mark down to −11.3 eV, and can pull its centre too, which comes out at −3.65 eV, so neither is given as a value.", "The highest energy at which K 3p holds most of the states is −13.12 eV, and the next band begins 1.20 eV above that."]}, "run_times": {"this_property": ["Our DFT code, r²SCAN+rVV10 single point with density of states (18 atoms, 48 k-points, 392-point k-mesh for the density of states, spin-polarised): 4.0 min on 16 vCPUs (Intel Xeon)."]}}